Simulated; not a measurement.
{"material": "amorphous Si₅₀Al₃₃Ca₁₇ oxide", "family": "silicate glasses and oxynitrides", "design": {"base": "Si", "second": "Al", "second_percent": 33, "third": "Ca", "third_percent": 17, "fourth": null, "fourth_percent": 0, "nitrogen": 0}, "nominal_atomic_percent": {"Al": 12.38, "Ca": 6.38, "O": 62.48, "Si": 18.76}, "method": "One cell of this glass, which learned potentials quenched from the melt and DFT then relaxed. One cell's values scatter about the glass's. Springs kept the hot anions from pairing. So fast a quench leaves more disorder than a real glass has, and the composition may really crystallise or unmix. VASP then calculated the cells in r²SCAN+rVV10 at one k-point, without spin. A cell counts as relaxed if no force is over 0.15 eV/Å. A learned potential proposes how the ions follow a strain or a field, and directions in which it slides are pinned. That can leave one cell's modulus a fifth too high. The moduli are Voigt's averages, an upper bound. Neighbours are counted within 1.32 times the cation's usual distance to its three nearest anions, and their means are over the cations. The mean bond length averages each kind of bond's median. The formation energy is from the elements' crystals and molecules, whose runs had their own cutoff and k-meshes, with no correction. The electrons' responses are plain r²SCAN's. The spectrum is of independent electrons on a finer mesh, with the empty bands raised by HSE06's shift. Tauc's line is fitted where α is 30,000 to 200,000 per cm, and no gap is given where it ends well below the cells' lowest transitions. The index is at 633 nm, from ε∞ in a finite field, with that spectrum's dispersion.", "check_against_measurements": {"summary": "Against measurements on dense films and bulk glasses of oxides and oxynitrides, this method's mean error, and its root-mean-square error in a change, were: density 1% low and 5% (45 cases); Young's modulus 18% low and 21% (29 cases); index 1% high and 3% (34 cases); dielectric constant κ 3% low and 37% (76 cases); Tauc gap 13% low and 23% (31 cases, and 1 with no value). Over amorphous materials of all sorts, they were 1% high and 2% for 50 bond lengths, and 1% high and 13% for 53 coordination numbers. No formation energy or thermal conductivity was compared.", "properties": {"density": {"bar": "met", "least_change_taken_as_resolved": "12%"}, "Young's modulus": {"bar": "missed, with an error in a change of 21% (23% among films), against a bar of 11% and 64% for predicting no change", "least_change_taken_as_resolved": "26%"}, "refractive index": {"bar": "missed, with an error in a change of 4.1% among films, against a bar of 3.5% and 19% for predicting no change", "least_change_taken_as_resolved": "7%"}, "dielectric constant κ": {"bar": "missed, with an error in a change of 37% (45% among films), against a bar of 15% and 90% for predicting no change", "least_change_taken_as_resolved": "57%"}, "Tauc gap": {"bar": "missed, with an error in a change of 23%, against a bar of 9% and 39% for predicting no change", "least_change_taken_as_resolved": "26%"}, "mean bond length": {"bar": "missed, with an error in a change of 2.7% among films, against a bar of 2% and 22% for predicting no change", "least_change_taken_as_resolved": "4%"}, "mean coordination number": {"bar": "missed, with an error in a change of 13% (15% among films), against a bar of 10% and 69% for predicting no change", "least_change_taken_as_resolved": "17%"}}}, "atoms_in_the_cell": {"Al": 12, "Ca": 6, "O": 60, "Si": 18}, "density_g_per_cm3": 2.569, "youngs_modulus_gpa": 70.818, "mean_coordination": 4.5, "mean_bond_length_angstrom": 1.881, "formation_energy_ev_per_atom": -3.127, "bulk_modulus_gpa": 42.019, "shear_modulus_gpa": 29.045, "failures": [], "structure_from_the_learned_potential": {"cubic_cell_side_angstrom": 10.973, "positions_angstrom": {"Al": [[6.221, 4.534, 0.742], [9.346, 1.768, 3.777], [10.488, 6.445, 1.652], [2.933, 3.259, 2.437], [2.491, 1.199, 4.584], [0.372, 1.051, 10.119], [10.841, 7.882, 6.941], [5.099, 8.125, 7.951], [3.472, 4.572, 4.621], [0.747, 8.211, 4.068], [5.265, 9.44, 1.247], [1.628, 2.036, 7.53]], "Ca": [[2.564, 6.724, 1.693], [1.804, 5.077, 8.543], [8.804, 3.096, 0.798], [1.947, 10.021, 7.352], [7.917, 6.964, 10.026], [6.116, 10.709, 4.313]], "O": [[1.817, 4.605, 10.724], [3.18, 6.862, 9.839], [1.392, 0.784, 3.326], [1.466, 0.875, 8.799], [7.363, 5.944, 5.343], [4.864, 5.483, 0.305], [4.101, 6.95, 7.176], [10.131, 1.617, 2.225], [8.419, 0.28, 3.934], [8.207, 3.007, 3.193], [9.864, 8.55, 9.958], [10.825, 2.725, 10.571], [2.976, 3.13, 7.811], [4.531, 4.179, 6.014], [10.042, 2.212, 5.282], [5.772, 2.694, 7.788], [3.285, 4.906, 2.829], [3.744, 10.936, 4.35], [9.619, 7.1, 6.052], [10.495, 4.709, 1.244], [6.359, 2.797, 0.881], [4.52, 4.807, 8.743], [1.967, 0.983, 6.196], [4.874, 9.177, 2.957], [5.624, 0.168, 1.107], [10.372, 9.334, 3.916], [2.536, 5.916, 5.342], [1.596, 8.918, 9.817], [8.422, 9.613, 5.831], [6.755, 6.567, 2.777], [5.872, 1.74, 3.188], [6.146, 8.95, 6.881], [8.506, 2.39, 7.472], [7.768, 8.874, 3.431], [0.533, 7.021, 0.29], [0.227, 3.127, 7.472], [8.075, 9.711, 8.492], [4.851, 6.402, 4.582], [8.026, 6.219, 7.977], [6.73, 8.487, 0.985], [6.799, 0.443, 6.819], [3.906, 2.21, 1.496], [1.113, 8.308, 5.816], [3.718, 8.58, 5.288], [10.619, 9.5, 7.714], [3.895, 9.222, 8.689], [9.85, 0.257, 9.697], [0.999, 0.458, 0.664], [0.429, 6.99, 8.473], [9.321, 4.551, 6.294], [7.724, 5.012, 0.187], [6.853, 2.545, 5.406], [6.002, 4.346, 3.591], [0.527, 6.83, 2.991], [2.232, 8.782, 3.19], [3.843, 8.816, 0.421], [5.687, 7.187, 9.347], [1.34, 2.884, 1.735], [8.967, 7.278, 1.553], [2.951, 2.861, 4.193]], "Si": [[0.664, 3.826, 0.48], [9.635, 9.856, 8.954], [3.176, 8.541, 9.965], [9.802, 3.064, 6.628], [8.902, 9.732, 4.271], [4.625, 6.037, 9.78], [5.393, 1.671, 1.573], [6.314, 5.875, 4.164], [0.365, 7.821, 9.895], [7.012, 2.066, 6.947], [3.707, 6.985, 5.641], [4.479, 3.685, 7.526], [7.604, 7.827, 2.179], [3.544, 9.388, 3.874], [6.76, 2.945, 3.864], [7.405, 9.905, 7.041], [0.717, 1.27, 1.989], [8.557, 5.978, 6.512]]}}, "structure_relaxed_by_dft": {"cubic_cell_side_angstrom": 10.947, "positions_angstrom": {"Al": [[6.201, 4.537, 0.756], [9.334, 1.768, 3.755], [10.471, 6.428, 1.66], [2.928, 3.256, 2.429], [2.492, 1.196, 4.571], [0.363, 1.043, 10.092], [10.817, 7.861, 6.924], [5.075, 8.106, 7.93], [3.465, 4.56, 4.617], [0.75, 8.184, 4.064], [5.262, 9.415, 1.241], [1.634, 2.035, 7.513]], "Ca": [[2.564, 6.719, 1.697], [1.812, 5.076, 8.494], [8.782, 3.103, 0.797], [1.941, 10.003, 7.344], [7.895, 6.947, 10.008], [6.106, 10.685, 4.327]], "O": [[1.827, 4.594, 10.679], [3.162, 6.861, 9.819], [1.386, 0.784, 3.32], [1.452, 0.869, 8.771], [7.325, 5.931, 5.343], [4.84, 5.489, 0.332], [4.056, 6.931, 7.178], [10.107, 1.616, 2.2], [8.405, 0.288, 3.92], [8.189, 3.006, 3.184], [9.833, 8.526, 9.946], [10.801, 2.717, 10.533], [2.983, 3.114, 7.807], [4.527, 4.176, 6.011], [10.05, 2.21, 5.25], [5.782, 2.69, 7.789], [3.267, 4.903, 2.825], [3.744, 10.913, 4.334], [9.598, 7.087, 6.022], [10.473, 4.703, 1.225], [6.341, 2.802, 0.88], [4.52, 4.798, 8.742], [1.972, 0.98, 6.184], [4.881, 9.151, 2.952], [5.618, 0.162, 1.073], [10.36, 9.313, 3.905], [2.504, 5.882, 5.349], [1.58, 8.916, 9.791], [8.398, 9.591, 5.812], [6.73, 6.548, 2.777], [5.861, 1.719, 3.171], [6.115, 8.916, 6.842], [8.515, 2.372, 7.437], [7.749, 8.856, 3.416], [0.544, 7.014, 0.305], [0.25, 3.142, 7.442], [8.038, 9.663, 8.476], [4.812, 6.381, 4.58], [8.022, 6.215, 7.961], [6.711, 8.449, 0.969], [6.78, 0.435, 6.814], [3.89, 2.2, 1.491], [1.124, 8.291, 5.809], [3.709, 8.562, 5.281], [10.581, 9.472, 7.696], [3.886, 9.213, 8.67], [9.812, 0.255, 9.68], [1.002, 0.443, 0.652], [0.425, 6.974, 8.455], [9.295, 4.541, 6.251], [7.702, 5.014, 0.194], [6.836, 2.521, 5.391], [5.966, 4.328, 3.585], [0.532, 6.796, 3.005], [2.231, 8.756, 3.181], [3.824, 8.803, 0.434], [5.67, 7.18, 9.329], [1.339, 2.878, 1.721], [8.953, 7.254, 1.557], [2.963, 2.851, 4.182]], "Si": [[0.671, 3.819, 0.465], [9.596, 9.827, 8.939], [3.162, 8.539, 9.949], [9.799, 3.063, 6.594], [8.886, 9.712, 4.254], [4.608, 6.033, 9.775], [5.381, 1.661, 1.556], [6.278, 5.857, 4.162], [0.362, 7.804, 9.88], [7.01, 2.055, 6.933], [3.665, 6.967, 5.64], [4.485, 3.675, 7.524], [7.585, 7.801, 2.171], [3.545, 9.362, 3.863], [6.738, 2.93, 3.851], [7.378, 9.866, 7.021], [0.721, 1.266, 1.974], [8.534, 5.964, 6.488]]}}, "run_times": ["melt and quench on the learned potential PET-MAD-S 1.6 (with VASP's single points, to correct its pressure), 6 runs (96 to 99 atoms): 4,259 to 7,549 s each on 4 vCPUs (AMD EPYC, Intel Xeon).", "r²SCAN+rVV10 relaxation in VASP, 6 runs (96 to 99 atoms): 359 to 980 s each on 16 vCPUs (AMD EPYC, Intel Xeon).", "r²SCAN response to a field in VASP, 4 runs (96 to 99 atoms): 851 to 1,695 s each on 16 vCPUs (AMD EPYC, Intel Xeon).", "r²SCAN+rVV10 force constants in VASP, 4 runs (96 to 99 atoms): 547 to 868 s each on 16 vCPUs (AMD EPYC, Intel Xeon).", "r²SCAN+rVV10 elastic constants in VASP, 6 runs (96 to 99 atoms): 595 to 1,084 s each on 16 vCPUs (AMD EPYC, Intel Xeon).", "HSE06 levels in VASP, 4 runs (96 to 99 atoms): 132 to 221 s each on 16 vCPUs (AMD EPYC).", "r²SCAN optical spectrum in VASP, 4 runs (96 to 99 atoms): 464 to 767 s each on 16 vCPUs (AMD EPYC, Intel Xeon)."]}